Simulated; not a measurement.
{"formula": "Ca2ZrNbN4", "space_group": "P2/m", "property": "Bader charges", "method": {"name": "r²SCAN, with Bader's analysis of the density", "program": "our DFT code", "known_error": "In our tests on over 100 crystals, our DFT code's and VASP's mean charges of an element differed by 0.01 e in the median, and by about 0.3 e at most, in perchlorates, where our DFT code's match a calculation with all the electrons."}, "notes": ["A Bader charge is not an oxidation state: in a salt it's usually smaller, and in an alloy it also counts how the atoms share the space.", "Our own script averages the atoms' charges, and gives any maximum of the density on a bond between two like atoms of a non-metal or metalloid to those atoms.", "Electrons between the atoms, as in an electride, count as an atom's unless the density has a maximum there."], "structure": {"cell": {"a": 5.613, "b": 3.238, "c": 5.865, "beta": 108.49}, "sites": [["Ca", "1a", 0, 0, 0], ["Ca", "1e", 0.5, 0.5, 0], ["Zr", "1f", 0, 0.5, 0.5], ["Nb", "1g", 0.5, 0, 0.5], ["N", "2m", 0.2469, 0, 0.7137], ["N", "2n", 0.2683, 0.5, 0.2858]], "relaxed_in": "r²SCAN", "starting_structure": "a calculated one from the Alexandria database"}, "values": {"mean_charges_e": {"Ca": 1.39, "Zr": 2.25, "Nb": 2.22, "N": -1.81}, "mean_basin_volumes_Å3": {"Ca": 11.4, "Zr": 10.9, "Nb": 10.9, "N": 14.1}}, "ground_state": {"method": "r²SCAN", "program": "our DFT code", "energy_above_hull_meV_per_atom": 15, "magnetic_order": "none"}, "run_times": {"this_property": ["Our DFT code, r²SCAN single point with Bader charges (8 atoms, 896 k-points): 9 s on 16 vCPUs (AMD EPYC)."]}}